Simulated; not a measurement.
{"formula": "Ba2PO3N", "space_group": "Pnma", "property": "Bader charges", "method": {"name": "r²SCAN, with Bader's analysis of the density", "program": "our DFT code", "known_error": "In our tests on over 100 crystals, our DFT code's and VASP's mean charges of an element differed by 0.01 e in the median, and by about 0.3 e at most, in perchlorates, where our DFT code's match a calculation with all the electrons."}, "notes": ["A Bader charge is not an oxidation state: in a salt it's usually smaller, and in an alloy it also counts how the atoms share the space.", "Our own script averages the atoms' charges, and gives any maximum of the density on a bond between two like atoms of a non-metal or metalloid to those atoms.", "The remaining notes are on the crystal's structure and ground state.", "The gap in r²SCAN is typically 20 to 30% too narrow, by our tests."], "structure": {"cell": {"a": 7.567, "b": 5.771, "c": 10.287}, "sites": [["Ba", "4c", -0.0025, 0.25, 0.1956], ["Ba", "4c", 0.3413, 0.25, 0.9147], ["P", "4c", 0.2704, 0.25, 0.5778], ["O", "4c", 0.4785, 0.25, 0.5825], ["O", "8d", 0.2107, 0.0323, 0.6601], ["N", "4c", 0.1835, 0.25, 0.438]], "relaxed_in": "r²SCAN", "starting_structure": "a calculated one from the Open Quantum Materials Database"}, "values": {"mean_charges_e": {"Ba": 1.58, "P": 3.71, "O": -1.59, "N": -2.12}, "mean_basin_volumes_Å3": {"Ba": 23.4, "P": 3.1, "O": 15.1, "N": 17.2}}, "ground_state": {"method": "r²SCAN", "program": "our DFT code", "energy_above_hull_meV_per_atom": 0, "magnetic_order": "none"}, "run_times": {"this_property": ["Our DFT code, r²SCAN single point with Bader charges (28 atoms, 90 k-points): 19 s on 16 vCPUs (AMD EPYC)."]}}